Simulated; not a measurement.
{"formula": "NbVFe4", "space_group": "F-43m", "property": "Bader charges", "method": {"name": "r²SCAN, with Bader's analysis of the density", "program": "our DFT code", "known_error": "In our tests on over 100 crystals, our DFT code's and VASP's mean charges of an element differed by 0.01 e in the median, and by about 0.3 e at most, in perchlorates, where our DFT code's match a calculation with all the electrons."}, "notes": ["A Bader charge is not an oxidation state: in a salt it's usually smaller, and in an alloy it also counts how the atoms share the space.", "Our own script averages the atoms' charges, and gives any maximum of the density on a bond between two like atoms of a non-metal or metalloid to those atoms.", "Electrons between the atoms, as in an electride, count as an atom's unless the density has a maximum there.", "The remaining notes are on the crystal's structure and ground state.", "r²SCAN puts the magnetic metals Cr, Fe and Co too low in energy beside many of their compounds, so one that has been made can seem unstable, most of all where that element is among its competing phases.", "r²SCAN can give a metal moments that are too large, or that the real one lacks, and can choose the wrong order."], "caution": "The crystal's structure or ground state is in some doubt; see the notes after the results.", "structure": {"cell": {"a": 6.784}, "sites": [["Nb", "4a", 0, 0, 0], ["V", "4c", 0.25, 0.25, 0.25], ["Fe", "16e", 0.6248, 0.6248, 0.6248]], "relaxed_in": "r²SCAN", "starting_structure": "a calculated one from the Alexandria database"}, "values": {"mean_charges_e": {"Nb": 0.93, "V": 0.91, "Fe": -0.46}, "mean_basin_volumes_Å3": {"Nb": 14.7, "V": 11.4, "Fe": 13.0}}, "ground_state": {"method": "r²SCAN", "program": "our DFT code", "energy_above_hull_meV_per_atom": 107, "magnetic_order": "ferrimagnetic", "kind_of_order_is_decided_in_this_method": false}, "notes_on_the_results": {"notes": ["The remaining notes are on the crystal's structure and ground state.", "The magnetic order is undecided, since the lowest states are too close to rank with confidence."]}, "run_times": {"this_property": ["Our DFT code, r²SCAN single point with Bader charges (6 atoms, 11×11×11 k-mesh, spin-polarised): 51 s on 4 vCPUs (AMD EPYC)."]}}